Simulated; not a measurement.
{"formula": "HgBeSe2", "space_group": "Pna2_1", "property": "self-trapping of a carrier as a small polaron", "of": {"carrier": "hole"}, "method": {"name": "r²SCAN supercell at one k-point, searched from several distortions in PBEsol, with the carrier's self-interaction avoided by taking its energy from an orbital of the distorted, neutral cell and its forces from a run with a twentieth of it, and corrected for the cell's size", "program": "VASP 6.6.1, with our DFT code for the permittivities, and pydefect 0.10.1 for the correction", "known_error": "In 34 cases in oxides and halides, of which only three were free holes, it agreed with measurement on whether a carrier traps itself."}, "notes": ["A starting distortion around a single atom was calculated for Se, and for no other element.", "The values leave out spin–orbit coupling.", "The remaining notes are on the crystal's structure and ground state.", "The gap in r²SCAN is typically 20 to 30% too narrow, by our tests.", "With spin–orbit coupling a gap in r²SCAN is usually too narrow, so it needn't be nearer the real one than the gap without."], "values": {"trapping_energy_eV": 0.0}, "structure": {"cell": {"a": 6.797, "b": 8.027, "c": 6.567}, "sites": [["Hg", "4a", 0.0879, 0.1249, 0], ["Be", "4a", 0.0712, 0.6256, 0.0068], ["Se", "4a", 0.0536, 0.5962, 0.6653], ["Se", "4a", 0.1103, 0.1527, 0.5978]], "relaxed_in": "r²SCAN", "starting_structure": "a calculated one from the Alexandria database"}, "ground_state": {"method": "r²SCAN", "program": "our DFT code", "energy_above_hull_meV_per_atom": 30, "magnetic_order": "none"}, "notes_on_the_results": {"notes": ["The supercell has 48 atoms, and its images lie 9.5 Å apart. In that cell, at one mean-value k-point, away from Γ, VASP relaxed four starting distortions with PBEsol, in which none bound the hole, and then the likeliest of them with r²SCAN. In r²SCAN, at that k-point, the undistorted cell's highest filled orbital is 82% on Se and 15% on Hg, counting only what lies within spheres about the atoms.", "No self-trapped hole was found. Held on a single Se (one with 2 Be and 2 Hg neighbours), it costs 0.29 eV more than a free hole at the valence-band top, and is on the verge of spreading out. So the trapping energy is given as 0. A large polaron, wider than the cell, isn't ruled out."]}, "run_times": {"this_property": ["Our DFT code, r²SCAN single point (16 atoms, 36 k-points): 16 s on 4 vCPUs (AMD EPYC).", "Our DFT code, r²SCAN DFPT Γ-point phonons, permittivity and Born charges with their ground state (16 atoms, 72 k-points, further k-points of its own for the field's response): 3.0 min on 16 vCPUs (AMD EPYC).", "pydefect, finite-size charge corrections: 4 s on 4 vCPUs (AMD EPYC)."]}}